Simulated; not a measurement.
{"formula": "LaZnPO", "space_group": "P4/nmm", "property": "relaxed structure and formation energy", "method": {"name": "r²SCAN", "program": "dft", "known_error": "On compounds other than oxides and halides in our tests, it missed measured formation enthalpies by 0.06 eV per atom and volumes by 1.6% on average. Its competing phases and elements may have used any of our builds. Put on one zero, their energies agreed within 0.13 meV per atom in nine of ten, but about one magnetic run in fifty ended in another state."}, "notes": ["A learned potential took the relaxation's first steps, and DFT finished it. No distortion of lower symmetry was looked for, except any that an order of spins or orbitals brings, so the crystal may be unstable against one.", "The hull is built from a list of measured and predicted phases of these elements, in the same method. Most of those were relaxed by a learned potential and then loosely by DFT, which in a few left the potential's cell as it was."], "structure": {"origin_choice": 2, "cell": {"a": 4.028, "c": 8.94}, "sites": [["La", "2c", 0.25, 0.25, 0.3608], ["Zn", "2a", 0.75, 0.25, 0], ["P", "2c", 0.25, 0.25, 0.8388], ["O", "2b", 0.75, 0.25, 0.5]], "relaxed_in": "r²SCAN", "before_relaxation": {"source": "a calculated one from the Materials Project", "space_group": "P4/nmm", "origin_choice": 2, "cell": {"a": 4.046, "c": 8.959}, "sites": [["La", "2c", 0.25, 0.25, 0.3612], ["Zn", "2a", 0.75, 0.25, 0], ["P", "2c", 0.25, 0.25, 0.8361], ["O", "2b", 0.75, 0.25, 0.5]]}}, "values": {"formation_energy_eV_per_atom": -2.089, "energy_above_hull_meV_per_atom": 0, "cohesive_energy_eV_per_atom": 5.0, "band_gap_eV": 0.91, "gap_is_direct": true, "least_direct_gap_eV": 0.91, "density_g_per_cm3": 5.75, "volume_Å3_per_atom": 18.13, "magnetic_order": "none", "dimensions_of_bonding": 3, "is_polar": false, "nearest_neighbours_Å": {"La–O": 2.37, "Zn–P": 2.48}, "neighbours": {"La": "4 O at 2.37 Å and 4 P at 3.36 Å", "Zn": "4 P at 2.48 Å and 4 Zn at 2.85 Å [ZnP₄ tetrahedron]", "P": "4 Zn at 2.48 Å and 4 La at 3.36 Å", "O": "4 La at 2.37 Å"}, "shortest_distances_of_other_pairs_Å": {"La–La": 3.78, "La–Zn": 3.8}, "lowest_mixture_of_other_formulas": [{"formula": "LaZn3P3", "space_group": "Pnma", "share_of_atoms": 0.583, "formation_energy_eV_per_atom": -0.76, "structure_is_by_analogy": true}, {"formula": "La2O3", "space_group": "P-3m1", "share_of_atoms": 0.417, "formation_energy_eV_per_atom": -3.683, "structure_is_from": "the Materials Project"}], "energy_above_that_mixture_meV_per_atom": -111}, "measured": ["The measured optical gap is about 1.7 eV, at an unstated temperature, by optical spectroscopy, on a film, taken here to be of the form with space group P4/nmm (Kayanuma et al., Thin Solid Films, 2007).", "Measured: band gap 1.5 eV (approximate)."], "notes_on_the_results": {"notes": ["Through its 4 P and 4 O, La shares faces with 4 La, edges with 4 La and 4 Zn, and corners with 4 La and 8 Zn. Through its 4 P, Zn shares edges with 4 La and 4 Zn, and corners with 8 La and 4 Zn (Zn–P–Zn 109°).", "The formation energy is relative to double hcp La, hcp Zn, black P (measured enthalpies usually start from red P or else from white P, which lies higher) and O₂ molecules.", "Another structure of this formula, one built by analogy with a form of PrZnPO, in space group R-3m, lies 1 meV per atom above the crystal, which counts as a tie, and its volume is about 2% larger.", "The relaxed crystal is itself among the listed phases, one from the Materials Project, and the Materials Project or the COD lists a sample in its space group.", "No moments survive from a start with parallel spins.", "The band gap is direct, at Γ.", "At its size, the gap in r²SCAN is typically 20 to 40% too narrow, by our tests, and can be under half the real one."]}, "run_times": {"relaxation_and_ground_state": ["r²SCAN single point, 3 runs (8 atoms): from 7 s (294 k-points) to 10 s (512 k-points) on 4 vCPUs (AMD EPYC), summing to 26 s.", "r²SCAN relaxation (8 atoms, 128 k-points, 4 steps): 11 s on 4 vCPUs (AMD EPYC).", "r²SCAN single point with band energies, 2 runs (8 atoms, 144 k-points): 7 s (bands at 12 k-points) and 11 s (bands at 104 k-points) on 4 vCPUs (AMD EPYC).", "Together these used 3.7 vCPU-minutes."]}}